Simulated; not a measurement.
{"formula": "CaGe2O5", "space_group": "Pbam", "property": "refractive index and optical absorption", "method": {"name": "r²SCAN by independent particles, moved to HSE06's gap, without excitons, local fields, phonons or spin–orbit coupling", "program": "dft", "known_error": "In our tests on 54 crystals with direct gaps over 1.2 eV, it missed the refractive index measured below the gap by 3% on average, while Abbe numbers were about a quarter too high, and absorption near the edge was often only half the measured."}, "notes": ["The remaining notes are on the crystal's structure and ground state.", "The measured crystal that matches it was made under high pressure, and may be only metastable at normal pressure.", "The gap in r²SCAN is typically 20 to 30% too narrow, by our tests."], "values": {"refractive_index_at_long_wavelengths": 1.86, "electronic_permittivity": 3.44, "refractive_index_at_589_nm": 1.88, "refractive_index_at_589_nm_by_polarisation": {"along a": 1.83, "along b": 1.91, "along c": 1.9}, "birefringence_at_long_wavelengths": 0.068, "birefringence_at_589_nm": 0.073, "abbe_number": 51, "onset_of_direct_absorption_at_1_per_μm_eV": 5.07, "onset_above_band_gap_eV": 0.19, "onset_of_direct_absorption_at_10_per_μm_eV": 6.02, "direct_absorption_at_589_nm_per_μm": 0, "efficiency_of_an_ideal_solar_cell_0.5_μm_thick_by_direct_absorption_percent": 0.0}, "structure": {"cell": {"a": 7.315, "b": 8.293, "c": 5.722}, "sites": [["Ca", "4g", 0.1352, 0.3337, 0], ["Ge", "4e", 0, 0, 0.2466], ["Ge", "4h", 0.1086, 0.6458, 0.5], ["O", "4f", 0, 0.5, 0.2918], ["O", "4g", 0.1573, 0.0552, 0], ["O", "4h", 0.1567, 0.072, 0.5], ["O", "8i", 0.1057, 0.7926, 0.2602]], "relaxed_in": "r²SCAN", "starting_structure": "a measured one from the Crystallography Open Database"}, "ground_state": {"method": "r²SCAN", "program": "dft", "energy_above_hull_meV_per_atom": 0, "magnetic_order": "none"}, "notes_on_the_results": {"notes": ["Every transition is moved up by 1.10 eV, which makes the least direct gap 4.88 eV, as in HSE06. That is also its band gap.", "The transition across r²SCAN's least direct gap, at Γ, is forbidden or nearly so: its Kane energy 2|p|²/m is under 0.01 eV. The first transition at that point whose mean Kane energy is 1 eV or more lies 0.19 eV higher.", "Some polarisation reaches 1 per μm at 4.98 eV, and at 5.09 eV all of them do, a spread of 0.12 eV. By axis, it is first reached at 5.08 eV along a, 5.09 eV along b and 4.98 eV along c.", "Up to 12 eV, the mean ε₂, smoothed, has a peak of 5.3 at 11.4 eV.", "The onsets share the error of HSE06's gap. In our tests on crystals other than halides to which it gave 4 to 6 eV, HSE06 missed 14 measured band gaps by 0.4 eV on average, nearly always too narrow, and 28 edges of absorption by as much, either way."]}, "run_times": {"this_property": ["HSE06 single point with band energies (32 atoms, 16 k-points, bands at 1 k-point): 49 s on 16 vCPUs (AMD EPYC).", "r²SCAN single point with independent-particle optics, 2 runs (32 atoms, 48 k-points): 27 s (1 k-point for the optics, 71 empty bands) and 6.7 min (102 empty bands) on 4 vCPUs (AMD EPYC).", "Together these used 42 vCPU-minutes."]}}